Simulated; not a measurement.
{"step": "MoOCl4* → MoOCl3* + Cl*", "covered_by": "Mo*, 24 in the cell, or 19.4 a nm²", "face": "tetragonal MoSi₂(112)", "about": "Part of a network of reactions for the thermal atomic layer deposition of MoSi2 on itself. The slab was cut from the crystal at rev-vdW-DF2's lattice (a = 3.215, c = 7.867 Å), and is 8.3 Å thick, with its lowest 57% of atoms held and Si outermost. In rev-vdW-DF2 it had the lowest surface energy of 19 endings of 9 low-index faces that aren't polar, each in its smallest cell, at chemical potentials midway between those of the film's equilibria with its two neighbouring solids. In rev-vdW-DF2's tests of this slab with Cl, CO and an adatom, a finer k-mesh than the energies' moved an energy of adsorption by up to 0.02 eV (1.8%), a wider cell (where the site was the same) by 0.03 eV (2.3%), and more held layers by 0.09 eV (7.4%), where the percentages are of those energies' mean size. Its outer atoms shift off their symmetric places, in patterns that lie within 0.02 eV a cell of one another. The film is taken to be this form of the crystal, though it may grow in another, or be amorphous.", "method": "Plane-wave PAW DFT in our DFT code. rev-vdW-DF2 made the structures and vibrations, from starts that learned potentials proposed, and r²SCAN+rVV10, optB88-vdW and RPBE are single points on those structures. optB88-vdW is close kin to rev-vdW-DF2, so their agreement shows little. RPBE has no dispersion, so it binds large fragments too weakly, to the slab and to each other. A star marks what is adsorbed. Energies are electronic, with no zero-point energy unless they say so. PET-MAD ran with D3 dispersion. The slab is Mo24Si60, with its lowest 48 atoms held, in a cell of 1.24 nm² by 27.5 Å, with a dipole correction. Its k-mesh is 2×2 shifted for structures and 3×3 for energies, which are extrapolated from a Gaussian smearing of 0.2 eV. Each energy had a search for lower electronic states. rev-vdW-DF2's also tested for a magnet, and the other methods have spin only where it found one. In a bond or a structure the slab's atoms are marked (s) and the layer's (l), and z is from the slab's highest atom under the layer alone. Atoms count as bonded within 1.22 times the sum of their covalent radii plus 0.1 Å, and hollows of different stacking aren't told apart. Wavenumbers are with the slab held still, so by the reduced mass the stretch of a bond to one of its atoms is too low, by up to about half where that atom is much the lighter. The layer is held still too, so the stretch of a heavy atom's bond to one of its light atoms can be several times too low. The layer serves as the surface. Its atoms stay near their places in the lowest arrangement found in which all touch the slab, and none of the slab's moves by over about 1.8 Å. Each energy is taken against that layer alone. Whatever the equation names is added to the whole layer. Whether such a layer would form, or last at a process's temperature, isn't tested here. Each reactant and product is at its lowest found, in a cell of its own with the whole layer.", "the_layer_alone_in_rev-vdW-DF2": {"copies_by_their_bonds": {"Mo to 1 Si": 9, "Mo to 2 Mo and 5 Si": 6, "Mo to 1 Mo and 2 Si": 3, "Mo to 1 Mo and 3 Si": 3, "Mo to 2 Si": 3}, "contacts_of_bonding_length_between_copies": {"Mo–Mo": 73}}, "search": "The learned potential PET-MAD began 18 scans and 40 guesses with the bonds half made, and refined the lowest. DFT tried 4 of its lowest paths, and a lower one may exist. Moves between sites are taken to be faster than the step.", "known_errors": ["Against 15 barriers of small molecules on Ru, Rh, Ir and NiAl, derived from measurements (three are those of functionals that match molecular beams, one of them RPBE), the mean absolute error was 0.41 eV (46% of the mean size) in rev-vdW-DF2, 0.50 (55%) in r²SCAN+rVV10, 0.35 (39%) in optB88-vdW and 0.16 (18%) in RPBE. On average rev-vdW-DF2 put the 7 from the gas 0.56 eV (77%) too low, the 5 splittings on the surface 0.29 eV (31%) too low and the 3 recombinations 0.28 eV (22%) too high. In rev-vdW-DF2, 29 differences between them of over 0.2 eV (0.87 on average) were 58% off, and 86% had the right sign. So rev-vdW-DF2 missed our pass mark (0.2 eV and 25%, with differences under 50% off and 85% right in sign). RPBE met it. Trends between faces are barely tested. No measured case had a halogen, a precursor or a large ligand, or was on Mo or a silicide.", "In all 26 whole reactions that were checked against tabulated enthalpies (of metal halides, carbonyls and RuO₄), all four methods put the way from the gaseous precursor to the film too far uphill, by a mean 1.6 to 1.9 eV a molecule (47% to 57% of the mean size). Their spread doesn't show this error, and how it's shared among the steps is unknown.", "That check is of clean faces. Among spectators only two values were checked, water's binding among O on Ru and CO's barrier to burning among O on Rh (with 0.44 of a layer, against the measured 0.5), and the mean absolute error was 0.18 eV (20% of the mean size) in rev-vdW-DF2, 0.33 (37%) in r²SCAN+rVV10, 0.18 (21%) in optB88-vdW and 0.27 (30%) in RPBE. These are too few for a pass.", "A lower arrangement may exist. A fragment that is no step's reactant has seldom had such a start.", "Of 161 random states and tops on covered faces, a search twice as long from another seed found one lower by over 0.1 eV for 29 (18%), by 1.12 eV at most, and only a higher one for 25. It found one for 1 of the 2 that had none.", "In 14 random cases with no spin in the narrower cells, VASP's r²SCAN+rVV10 gave the saddles' heights over their two ends within 0.008 eV of this program's on average (1.0% of their mean size), and 0.04 eV at worst."], "outcome": "The top is a saddle that was converged on DFT's forces, with a negative curvature along its mode. DFT relaxations from its two sides gave the structures before and after it. Those could stop at 0.05 eV/Å, so either may be a shelf and no true minimum. The Mo–Cl distance is already 3.22 Å in the minimum before this saddle, which is past what counts as a bond. ", "top_above_the_reactants_eV": {"covered": {"rev-vdW-DF2": 0.07, "r²SCAN+rVV10": 0.05, "optB88-vdW": -0.06, "RPBE": -0.09, "range": "0.16 eV, of values near zero (0.13 eV without RPBE)"}}, "top_above_the_free_molecule_eV": {"covered": {"r²SCAN+rVV10": -8.45, "optB88-vdW": -7.75, "RPBE": -5.93, "signs": "agree"}, "clean": {"rev-vdW-DF2": -2.72, "r²SCAN+rVV10": -3.1, "optB88-vdW": -2.79, "RPBE": -1.48}}, "rise_of_the_top_from_the_clean_face_eV": {"r²SCAN+rVV10": -5.35, "optB88-vdW": -4.97, "RPBE": -4.45, "signs": "agree"}, "rates": {"about": "By transition-state theory, at kT/h over the highest in free energy of the top and the two sides, with no tunnelling, diffusion or count of equivalent paths. Where two fragments meet, a constant is per site, and is to be multiplied by both coverages. The adsorbate's atoms vibrate harmonically on a rigid slab, with imaginary modes and those under 50 cm⁻¹ raised to that, which understates the entropy of what is loosely bound. They leave out the layer's own vibrations and the entropy of its arrangements. The products apart have no energy here, so no rise to them is counted.", "°C": [200, 300, 400], "forward": {"rev-vdW-DF2_zero_point_change_to_the_top_eV": -0.01, "rev-vdW-DF2_prefactor_over_the_top_at_300_°C_per_s": "4.2e+12", "log10_rate_constant_per_s": {"rev-vdW-DF2": [12.0, 12.1, 12.2], "r²SCAN+rVV10": [12.2, 12.3, 12.3], "optB88-vdW": [13.0, 13.1, 13.1], "RPBE": [13.0, 13.1, 13.1], "range": [1.0, 1.0, 0.9], "range_without_RPBE": [1.0, 1.0, 0.9]}}}, "in_rev-vdW-DF2": {"apart": {"MoOCl4*": "Mo to 5 Mo; Cl to 2 Mo (×2); Cl to 1 Mo; O to 2 Mo", "Cl*": "Cl to 2 Mo"}, "along_the_path": {"before": {"eV_against_the_top_on_the_structures_mesh": -0.01, "parting_Mo1–Cl3_Å": 3.22, "bonded": "Mo to 4 Mo; Cl to 2 Mo (×2); Cl to 1 Mo; O to 1 Mo"}, "top": {"eV_against_the_top_on_the_structures_mesh": 0.0, "parting_Mo1–Cl3_Å": 3.37, "bonded": "Mo to 4 Mo; Cl to 2 Mo (×2); Cl to 1 Mo; O to 1 Mo"}, "after": {"eV_against_the_top_on_the_structures_mesh": -0.01, "parting_Mo1–Cl3_Å": 3.49, "bonded": "Mo to 4 Mo; Cl to 2 Mo (×3); O to 1 Mo"}}, "at_the_top": {"bonds_to_the_slab_Å": {"Mo1–Mo(l)": [2.53, 2.76, 3.02, 3.34], "Cl2–Mo(l)": [2.52, 2.54], "Cl3–Mo(l)": [2.32, 2.59], "Cl5–Mo(l)": [2.42], "O6–Mo(l)": [1.9]}, "own_bonds_Å": {"Mo1–Cl2": 2.61, "Mo1–Cl4": 2.3, "Mo1–Cl5": 2.6, "Mo1–O6": 1.88}, "bader_charge_e": -1.96, "bader_charges_e": {"Mo1": 1.22, "Cl2": -0.59, "Cl3": -0.54, "Cl4": -0.51, "Cl5": -0.56, "O6": -0.98}, "work_function_eV": {"the_layer_alone": 4.26, "with_it": 5.03}, "wavenumbers_cm-1": "54 66 72 94 106 110 138 155 160 181 196 208 240 251 314 363 533 577", "structure_Å": "Mo1 0.00 0.00 4.34; Cl2 -0.58 2.54 4.24; Cl3 3.31 -0.63 4.29; Cl4 1.04 0.50 6.33; Cl5 0.60 -2.49 4.80; O6 -1.81 -0.49 4.27; Mo(l) 1.51 -0.74 2.44; Mo(l) 0.94 1.73 2.40; Mo(l) -0.82 0.56 1.14; Mo(l) -2.10 -1.18 2.52; Mo(l) -1.65 3.53 2.16; Mo(l) 4.23 -1.58 2.39; Mo(l) 0.59 -3.77 2.74"}}, "notes": ["Where a top lies below the reactants or the products, the barrier is only the rise to the higher of those."], "doubts": ["Some of these results are doubtful; see the notes after them."], "notes_on_the_results": {"doubts": ["MoOCl4* moves distant atoms of the slab or the layer by up to 0.72 Å, so its energy may include a change of the face itself.", "In rev-vdW-DF2 4 of 5 starts of MoOCl4* didn't stay as they were. The lowest of those became MoOCl* + 3 Cl*, 1.18 eV below the given state, which may be short-lived.", "On PET-MAD 95 of 112 starts of MoOCl4* broke up, so it may split as it lands. Its state is only the lowest that stayed whole.", "Cl* moves distant atoms of the slab or the layer by up to 0.88 Å, so its energy may include a change of the face itself.", "On a rigid slab the saddle has no imaginary mode, so its lowest one is left out of the rates.", "The clean face's top moves distant atoms of the slab by up to 0.42 Å, so its energy may include a change of the face itself."]}, "run_times": ["a search for a fragment's layers with the learned potential PET-MAD (112 atoms): 2,851 s on 16 vCPUs (AMD EPYC).", "anneals by molecular dynamics, and relaxations with a learned potential, and not DFT (108 atoms): 99 s on one shared H100.", "relaxations with a learned potential, and not DFT (108 atoms): 1 s on one shared H100.", "rev-vdW-DF2 relaxation of a slab in our DFT code, 5 runs (108 atoms): 101 to 332 s each on 16 vCPUs (AMD EPYC).", "rev-vdW-DF2 single point on a slab in our DFT code, with a search for lower electronic states, 4 runs (108 to 114 atoms): 69 to 437 s each on 16 vCPUs (AMD EPYC, Intel Xeon).", "a search for a fragment's poses with the learned potential PET-MAD (114 atoms): 3,701 s on 16 vCPUs (Intel Xeon).", "a search for a step's saddles with the learned potential PET-MAD (114 atoms): 1,435 s on 16 vCPUs (AMD EPYC).", "rev-vdW-DF2 search for a saddle and its ends in our DFT code, with the learned potential PET-MAD choosing the steps, 3 runs (114 atoms): 944 to 6,593 s each on 16 vCPUs (AMD EPYC).", "r²SCAN+rVV10 single point on a slab in our DFT code, with a search for lower electronic states, 2 runs (108 to 114 atoms): 250 to 256 s each on 16 vCPUs (AMD EPYC).", "optB88-vdW single point on a slab in our DFT code, with a search for lower electronic states, 2 runs (108 to 114 atoms): 127 to 135 s each on 16 vCPUs (Intel Xeon).", "RPBE single point on a slab in our DFT code, with a search for lower electronic states, 2 runs (108 to 114 atoms): 159 to 173 s each on 16 vCPUs (Intel Xeon).", "rev-vdW-DF2 relaxation of a held top in our DFT code, with the learned potential PET-MAD choosing the steps (114 atoms): 224 s on 16 vCPUs (AMD EPYC).", "rev-vdW-DF2 force constants of an adsorbate by finite differences in our DFT code (114 atoms): 1,283 s on 16 vCPUs (Intel Xeon)."]}